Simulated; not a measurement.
{"formula": "Hf2ON2", "space_group": "I4/mmm", "property": "lattice thermal conductivity", "of": {"temperature_K": 300}, "method": {"name": "the phonons' Boltzmann equation with three-phonon, four-phonon and isotope scattering, and wave-like tunnelling between branches, on forces from r²SCAN", "program": "The DFT code, phono3py 4.13 and FourPhonon 1.3, with our own scripts for the force constants", "known_error": "In our test of r²SCAN near 300 K on 44 crystals that are bonded in three dimensions, it lay typically 13% above single crystals' measured values and 50% above polycrystals', and one in ten was off by a factor of 2."}, "notes": ["The crystal is taken as perfectly ordered, and any mixing of its elements on one kind of site, as in a solid solution, would usually lower the conductivity, and greatly if their masses differ widely.", "The conductivity is a mean over directions, for the perfect lattice as it is at 0 K, whether or not that survives to this temperature.", "The force constants were fitted to the forces in 102 randomly displaced supercells, with Born charges found by perturbation theory with r²SCAN.", "The strongest bonds set the cubic forces' share, which says little of a loosely held atom.", "The carriers' medians are weighted by the heat that each mode carries, and that of the free path needn't be the product of the other two. These medians follow whichever modes still carry the heat, so more scattering can raise them.", "Branches are counted from the lowest at each wavevector.", "The phonons' mesh has 2,890 wavevectors, and a listed mode's share of the heat is that of all its equivalent wavevectors together. The modes nearest Γ also stand for the longer waves that the mesh misses, so their shares, and those of the lowest frequencies, depend on the mesh.", "Tunnelling between branches is in the conductivity, and is left out of the shares of the heat and of the medians. Tunnelling isn't calculated again for any figure in grains, with one isotope or without four-phonon scattering.", "The grains' walls are taken to scatter every phonon.", "Wavevectors q are in the reciprocal axes of the conventional cell.", "The values leave out spin–orbit coupling.", "The remaining notes are on the crystal's structure and ground state.", "The gap in r²SCAN is typically 20 to 30% too narrow, by our tests."], "values": {"conductivity_W_per_m_K": 27, "conductivity_by_axis_W_per_m_K": {"a": 30, "b": 30, "c": 19}, "isotopically_pure_conductivity_W_per_m_K": 27, "conductivity_in_100_nm_grains_W_per_m_K": 13, "lattice_thermal_diffusivity_mm2_per_s": 15, "isochoric_heat_capacity_MJ_per_m3_K": 1.8, "heat_carriers": {"median_free_path_nm": 120, "median_speed_km_per_s": 3.2, "median_lifetime_ps": 37, "percent_of_heat_capacity_that_carries_half_the_heat": 1.9}, "frequency_below_which_heat_is_carried_cm-1": {"50%": 57, "90%": 213}, "percent_of_heat_by_frequency_cm-1": {"0 to 50": 44, "50 to 100": 32, "100 to 150": 8, "150 to 200": 5, "200 to 250": 3, "250 to 300": 0, "300 to 350": 1, "350 to 400": 2, "400 to 450": 2, "over 450": 4}, "percent_of_heat_by_branch": {"1": 27, "2": 45, "3": 11, "4": 3, "5": 3, "6": 1, "7 to 15": 10}, "modes_that_carry_the_most_heat": [{"branch": 2, "at": "q = (1/17, 0, 0)", "equivalent_wavevectors": 4, "frequency_cm-1": 21, "speed_km_per_s": 4.1, "lifetime_ps": 810, "percent_of_heat": 5.9}, {"branch": 2, "at": "q = (1/17, 0, 1/5)", "equivalent_wavevectors": 8, "frequency_cm-1": 23, "speed_km_per_s": 3.8, "lifetime_ps": 440, "percent_of_heat": 5.7}, {"branch": 1, "at": "q = (1/17, 0, 0)", "equivalent_wavevectors": 4, "frequency_cm-1": 9, "speed_km_per_s": 1.8, "lifetime_ps": 1100, "percent_of_heat": 1.5}, {"branch": 2, "at": "q = (1/17, 0, 2/5)", "equivalent_wavevectors": 8, "frequency_cm-1": 29, "speed_km_per_s": 3.3, "lifetime_ps": 200, "percent_of_heat": 1.4}, {"branch": 3, "at": "q = (1/17, 0, 0)", "equivalent_wavevectors": 4, "frequency_cm-1": 25, "speed_km_per_s": 4.9, "lifetime_ps": 130, "percent_of_heat": 1.4}, {"branch": 2, "at": "q = (2/17, 0, 1/5)", "equivalent_wavevectors": 8, "frequency_cm-1": 42, "speed_km_per_s": 3.7, "lifetime_ps": 150, "percent_of_heat": 1.3}, {"branch": 2, "at": "q = (2/17, 1/17, 1/5)", "equivalent_wavevectors": 16, "frequency_cm-1": 37, "speed_km_per_s": 3.6, "lifetime_ps": 73, "percent_of_heat": 1.2}, {"branch": 1, "at": "q = (1/17, 0, 1/5)", "equivalent_wavevectors": 8, "frequency_cm-1": 19, "speed_km_per_s": 2.6, "lifetime_ps": 180, "percent_of_heat": 1.1}], "heat_capacity_weighted_anharmonic_linewidth_percent_of_frequency": 1.2, "cubic_forces_at_classical_thermal_displacements_percent_of_harmonic": 13, "four_phonon_percent_of_heat_carrying_phonons_scattering": 9, "tunnelling_percent_of_conductivity": 1}, "structure": {"cell": {"a": 3.991, "c": 10.852}, "sites": [["Hf", "4e", 0, 0, 0.179], ["O", "2a", 0, 0, 0], ["N", "4d", 0, 0.5, 0.25]], "relaxed_in": "r²SCAN", "starting_structure": "a calculated one from the Open Quantum Materials Database"}, "ground_state": {"method": "r²SCAN", "program": "dft", "energy_above_hull_meV_per_atom": 46, "magnetic_order": "none"}, "notes_on_the_results": {"notes": ["The conductivity would be 11% higher without four-phonon scattering, and 3% lower in the relaxation-time approximation.", "Our own correction for the longest sound waves, which phono3py's mesh samples poorly, gives 8% of the conductivity.", "A separate calculation of its harmonic spectrum, by frozen waves, found no imaginary mode at its own wavevectors.", "The remaining notes are on the crystal's structure and ground state.", "The crystal's relaxation began in space group C2/m with 5 atoms in the primitive cell, and ended within 0.03 Å of the higher symmetry of space group I4/mmm.", "The crystal lies 46 meV per atom above another structure of this formula, one from the Materials Project in space group P1."]}, "run_times": {"this_property": ["Drawing of randomly displaced supercells: 1 s on 4 vCPUs (Intel Xeon).", "r²SCAN single point, 104 runs: from 6 s (20 atoms, 6 k-points) to 27 s (30 atoms, 12 k-points) on 4 vCPUs (AMD EPYC), summing to 25 min.", "r²SCAN single point, 2 runs (30 atoms, 20 k-points): 13 to 15 s each on 16 vCPUs.", "r²SCAN DFPT permittivity and Born charges with their ground state (5 atoms, 192 k-points, 768-point k-mesh for the field's response in a reduced basis): 5.5 min on 4 vCPUs (AMD EPYC).", "phono3py and FourPhonon, phonon Boltzmann transport with three-phonon scattering and randomly sampled four-phonon processes, after a fit of force constants to given forces (5 atoms, 2,890 three-phonon q-points): 3.0 min on 16 vCPUs (Intel Xeon).", "Together these used 2.9 vCPU-hours."]}}